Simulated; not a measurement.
{"formula": "Sr3EuCl8", "space_group": "I4/mmm", "property": "magnetocrystalline anisotropy and orbital moments", "method": {"name": "r²SCAN with spin–orbit coupling, in the projected form, by second variation, and then self-consistently", "program": "dft", "known_error": "On insulators of Gd and Eu in our tests, the results that passed our checks missed the measured anisotropy by up to 0.4 meV for each such atom. r²SCAN has no unique form for spins that can tilt. On 60 random magnets with small cells, in the DFT code but with older PAW data and coarser k-meshes, the spin–orbit part in its multicollinear form, which we trust less, differed from the projected form's by a median of 21%, and had the other sign for 6."}, "notes": ["These values belong to the calculated collinear order, which may well not be the real one, and another order would have others.", "A half-filled f shell has next to no orbital moment, so its own anisotropy is small. In our tests on gadolinium and on compounds of it and of europium, the results that passed our checks missed the measured anisotropy by up to 0.4 meV for each such atom in insulators, in r²SCAN, and by up to 1.8 in metals, in PBEsol. Semilocal functionals put europium's filled f levels too high, so where they come near the Fermi level the miss can be larger. In our tests on its compounds they mostly came so near that no result passed them.", "The anisotropy is for 0 K, and includes the dipolar energy. We haven't tested the orbital moments against measurements.", "The remaining notes are on the crystal's structure and ground state.", "r²SCAN can make the volume of a compound of divalent Eu 5% too small.", "r²SCAN puts europium's filled 4f states too high, so the real gap may be much wider than r²SCAN's.", "r²SCAN+rVV10 can choose the wrong magnetic order, or give one to a crystal that really has none."], "caution": "Some of these results are doubtful; see the notes after them.", "structure": {"cell": {"a": 6.938, "c": 13.875}, "sites": [["Sr", "2a", 0, 0, 0], ["Sr", "4d", 0, 0.5, 0.25], ["Eu", "2b", 0, 0, 0.5], ["Cl", "16m", 0.2493, 0.2493, 0.3753]], "relaxed_in": "r²SCAN+rVV10", "starting_structure": "a calculated one, made by putting other elements into a structure from the Materials Project or the Crystallography Open Database and relaxing it with the learned potential PET-OMat"}, "values": {"anisotropy_constant_MJ_per_m3": -0.0041, "anisotropy_energy_meV_per_magnetic_atom": -0.0086, "easy_plane_at_right_angles_to": "c", "direction_is_clear_of_the_known_error": false, "spin_magnetisation_T": 0.24, "orbital_moments_μB": {"spins along c": {"Eu": 0.005}, "spins along a": {"Eu": 0.005}}}, "ground_state": {"method": "r²SCAN+rVV10", "program": "dft", "energy_above_hull_meV_per_atom": 13, "magnetic_order": "ferromagnetic", "kind_of_order_is_decided_in_this_method": false}, "notes_on_the_results": {"notes": ["Spin–orbit coupling is added to the collinear state by second variation, and then self-consistently. In r²SCAN the spin moments within atomic spheres are Eu 6.90 μB. Without spin–orbit coupling, and on a rough k-mesh, the gap is about 1.7 eV. With the coupling, the narrowest in the self-consistent runs is 1.48 eV.", "The spins come out lying in the plane at right angles to c. Along c they cost 0.0086 meV per magnetic atom more, so K = −0.0041 MJ/m³. Within the plane, a is easier than [110] by 0.0015 meV per magnetic atom. K is less than semilocal functionals can miss by for half-filled f shells, so which direction is easier isn't settled.", "In meV per magnetic atom, the energy along a less that along c is made of −0.0013 from spin–orbit coupling in second variation, −0.0002 from making it self-consistent and −0.0071 from the dipolar fields between the atoms (without a sample's shape). Half the change in each element's spin–orbit energy is Sr +0.0001, Eu −0.0014, Cl +0.0000. That splits what two elements cause together equally between them, and would add up to the first part if second order were exact.", "Orbital moments are means over a site's atoms, projected on orthogonalised (Löwdin) atomic orbitals, in second variation, and positive where parallel to the atom's spin.", "The anisotropy field 2|K|/M would be 0.042 T, but no field, magnetic hardness or energy product is given as a value, since K's sign isn't settled.", "The dipolar part is summed over the spin density of the run without spin–orbit coupling. It leaves out each atom's field on itself, taking an atom to be all the points that lie nearest to it.", "In its projected form, r²SCAN sees the spin density only along the direction that is being tested, so a tilt of the spins away from that direction has no exchange field.", "The finest k-mesh has 256 points, with a smearing of 0.05 eV. The directions are compared by their free energies at that smearing. The PAW data and the cutoff, of 396 eV, are the defaults of the DFT code.", "The remaining notes are on the crystal's structure and ground state.", "The magnetic order is undecided, since the lowest states are too close to rank with confidence.", "The gap depends on the order: in r²SCAN+rVV10 and on the same k-points, another state, with opposed spins and no net moment, has a gap that is 0.08 eV wider."]}, "run_times": {"this_property": ["r²SCAN single point (12 atoms, 32 k-points, spin-polarised): 10 s on 8 vCPUs (Intel Xeon).", "NumPy and SciPy, dipolar sum over the spin density: 10 s on 8 vCPUs (Intel Xeon).", "r²SCAN single point with force-theorem magnetic anisotropy, continued from the converged state, 2 runs (12 atoms, 32 k-points, spin-polarised): 33 s and 81 s (256-point k-mesh for the non-self-consistent bands) on 8 vCPUs (Intel Xeon).", "r²SCAN+SOC single point, 2 runs (12 atoms, 256 k-points, non-collinear): 85 s to 2.1 min each on 8 vCPUs (Intel Xeon).", "Together these used 46 vCPU-minutes."]}}